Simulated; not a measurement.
{"formula": "Ba4Y2Cu5FeO14", "space_group": "Cmmm", "property": "band gap", "method": {"name": "HSE06, without phonons or spin–orbit coupling", "program": "dft", "known_error": "In our tests on 44 magnetic insulators of 3d metals, HSE06 missed the measured gap, mostly an edge of absorption, by 0.7 eV on average, and was usually too wide."}, "notes": ["HSE06 can hold up moments and open a false gap in a compound that is really a metal, as many with one d electron or a mixed valence are.", "The remaining notes are on the crystal's structure and ground state.", "r²SCAN binds monovalent Cu in oxides too weakly against divalent Cu and the metal, by about 0.1 eV for each Cu atom in our test against measurement. So it makes Cu₂O unstable against CuO and Cu, though the real one is stable.", "r²SCAN+U can choose the wrong magnetic order, or give one to a crystal that really has none."], "caution": "The crystal's structure or ground state is in some doubt; see the notes after the results.", "values": {"band_gap_eV": 0.09, "gap_type": null, "least_direct_gap_eV": null, "sizes_of_the_largest_moments_within_atomic_spheres_μB": {"Fe": 2.59, "Cu": 0.68}}, "structure": {"cell": {"a": 7.714, "b": 23.426, "c": 3.833}, "sites": [["Ba", "8p", 0.2487, 0.4072, 0], ["Y", "4e", 0.25, 0.25, 0], ["Cu", "2c", 0.5, 0, 0.5], ["Cu", "4j", 0, 0.1795, 0.5], ["Cu", "4j", 0, 0.3214, 0.5], ["Fe", "2d", 0, 0, 0.5], ["O", "4h", 0.2497, 0, 0.5], ["O", "4i", 0, 0.1892, 0], ["O", "4i", 0, 0.3111, 0], ["O", "4j", 0, 0.0781, 0.5], ["O", "4j", 0, 0.4208, 0.5], ["O", "8q", 0.2499, 0.1892, 0.5]], "relaxed_in": "r²SCAN+U (U = 2.5 eV on Fe)", "starting_structure": "a calculated one from the Materials Project"}, "ground_state": {"method": "r²SCAN+U", "program": "dft", "energy_above_hull_meV_per_atom": 31, "band_gap_eV": 0.0, "magnetic_order": "antiferromagnetic"}, "notes_on_the_results": {"notes": ["Whether the gap is direct is left open, since the calculated cell, of 52 atoms, is nearly 4 copies of a smaller one, whose bands it folds together.", "The remaining notes are on the crystal's structure and ground state.", "The crystal's relaxation began in space group C2/m with 26 atoms in the primitive cell, and ended within 0.03 Å of the higher symmetry of space group Cmmm.", "The crystal comes out as a metal with its U, which suits insulators: a U favours moments, and an order of charges or orbitals that would open a gap can be missed."]}, "run_times": {"this_property": ["HSE06 single point with band energies, 3 runs (52 atoms, 12 k-points, spin-polarised): from 2.0 min to 2.8 min (both of those: bands at 6 k-points) on 32 vCPUs, summing to 7.4 min.", "PBEsol+U single point, 2 runs (52 atoms, 6 k-points, spin-polarised): 33 to 40 s each on 4 vCPUs (Intel Xeon).", "PBEsol+U search for the lowest filling of the orbitals (52 atoms, 6 k-points, spin-polarised, light settings): 3.2 min on 16 vCPUs (AMD EPYC).", "Together these used 4.9 vCPU-hours."]}}